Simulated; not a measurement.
{"formula": "Mg2ZrCu", "space_group": "I4/mmm", "property": "relaxed structure and formation energy", "method": {"name": "r²SCAN", "program": "dft", "known_error": "On alloys and other crystals with few anions or none in our tests, it missed measured formation enthalpies by 0.05 eV per atom and volumes by 1.5% on average. Its competing phases and elements may have used any of our builds. Put on one zero, their energies agreed within 0.13 meV per atom in nine of ten, but about one magnetic run in fifty ended in another state."}, "notes": ["A learned potential took the relaxation's first steps, and DFT finished it. No distortion of lower symmetry was looked for, except any that an order of spins or orbitals brings, so the crystal may be unstable against one.", "The hull is built from a list of measured and predicted phases of these elements, in the same method. Most of those were relaxed by a learned potential and then loosely by DFT, which in a few left the potential's cell as it was.", "In our tests the cohesive energies of 22 transition metals missed by 0.4 eV per atom on average, and a compound carries its elements' errors in proportion.", "The states at the Fermi level are averaged over about 0.1 eV.", "A label such as Mg1 counts that element's sites, in the structure's order.", "The formation energy is relative to hcp Mg, ω-Zr (lower in r²SCAN than its usual form) and fcc Cu.", "Our list of phases has no other structure of this formula, so none was compared."], "structure": {"cell": {"a": 4.457, "c": 15.42}, "sites": [["Mg", "4c", 0, 0.5, 0], ["Mg", "4e", 0, 0, 0.1438], ["Zr", "4e", 0, 0, 0.3493], ["Cu", "4d", 0, 0.5, 0.25]], "relaxed_in": "r²SCAN", "before_relaxation": {"source": "a calculated one from the Alexandria database", "space_group": "I4/mmm", "cell": {"a": 4.469, "c": 15.508}, "sites": [["Mg", "4c", 0, 0.5, 0], ["Mg", "4e", 0, 0, 0.144], ["Zr", "4e", 0, 0, 0.3515], ["Cu", "4d", 0, 0.5, 0.25]]}}, "values": {"formation_energy_eV_per_atom": -0.082, "energy_above_hull_meV_per_atom": 15, "cohesive_energy_eV_per_atom": 3.33, "band_gap_eV": 0.0, "states_at_fermi_level_per_eV_per_atom": 0.47, "unenhanced_sommerfeld_coefficient_mJ_per_K2_per_mol_of_atoms": 1.1, "density_g_per_cm3": 4.41, "volume_Å3_per_atom": 19.15, "magnetic_order": "none", "dimensions_of_bonding": 3, "is_polar": false, "nearest_neighbours_Å": {"Zr–Cu": 2.7, "Mg–Cu": 2.77, "Mg–Mg": 3.14}, "neighbours": {"Mg1": "8 Mg (4 at 3.14 and 4 at 3.15 Å) and 4 Zr at 3.22 Å [cuboctahedron]", "Mg2": "4 Cu at 2.77 Å, 4 Mg at 3.14 Å and 5 Zr (4 at 3.15 and 1 at 3.17 Å)", "Zr": "4 Cu at 2.70 Å and 9 Mg (4 at 3.15, 1 at 3.17 and 4 at 3.22 Å)", "Cu": "4 Zr at 2.70 Å, 4 Mg at 2.77 Å and 4 Cu at 3.15 Å"}, "lowest_mixture_of_other_formulas": [{"formula": "MgZrCu2", "space_group": "Fm-3m", "share_of_atoms": 0.5, "formation_energy_eV_per_atom": -0.182, "structure_is_by_analogy": true}, {"formula": "MgZr", "space_group": "P4/nmm", "share_of_atoms": 0.25, "formation_energy_eV_per_atom": -0.023, "structure_is_from": "OQMD"}, {"formula": "Mg", "share_of_atoms": 0.25}], "energy_above_that_mixture_meV_per_atom": 15}, "notes_on_the_results": {"notes": ["The relaxed crystal is itself among the listed phases, one from Alexandria.", "No lower state came from starting with parallel or opposed spins."]}, "run_times": {"relaxation_and_ground_state": ["The learned potential PET-MAD, first guess at the structure, which DFT may not use (8 atoms): 10 s on 4 vCPUs (AMD EPYC).", "r²SCAN single point, 12 runs: from 5 s (8 atoms, 75 k-points, spin-polarised) to 43 s (16 atoms, 128 k-points, spin-polarised, light settings) on 4 vCPUs, summing to 3.8 min.", "r²SCAN relaxation (8 atoms, 243 k-points, 5 steps): 10 s on 4 vCPUs (AMD EPYC 9R14).", "r²SCAN single point with band energies (8 atoms, 400 k-points, bands at 172 k-points): 13 s on 4 vCPUs (Intel Xeon 6975P-C).", "Together these used 17 vCPU-minutes."]}}